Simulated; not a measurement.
{"formula": "Cs6SnCl8", "space_group": "R-3", "property": "band gap", "method": {"name": "HSE06, without phonons or spin–orbit coupling, but for the values that name the coupling", "program": "dft"}, "notes": ["The change that spin–orbit coupling makes to the gap is from HSE06 made self-consistent with it.", "Coordinates of k are in the reciprocal axes of the conventional cell."], "values": {"band_gap_eV": 4.73, "gap_type": "direct", "valence_top_at": "zone-boundary point k = (0, 0, 1.5)", "conduction_bottom_at": "zone-boundary point k = (0, 0, 1.5)", "least_direct_gap_eV": 4.73, "band_gap_with_spin_orbit_eV": 4.6, "gap_type_with_spin_orbit": "indirect, but nearly direct", "least_direct_gap_with_spin_orbit_eV": 4.61}, "structure": {"cell": {"a": 9.893, "c": 19.935}, "sites": [["Cs", "18f", 0.0174, 0.4083, 0.9171], ["Sn", "3a", 0, 0, 0], ["Cl", "6c", 0, 0, 0.3444], ["Cl", "18f", 0.0082, 0.2437, 0.0803]], "relaxed_in": "r²SCAN+rVV10", "starting_structure": "a calculated one from the Alexandria database"}, "ground_state": {"method": "r²SCAN+rVV10", "program": "dft", "energy_above_hull_meV_per_atom": 39, "band_gap_eV": 4.14, "band_gap_with_spin_orbit_eV": 4.01, "magnetic_order": "none"}, "notes_on_the_results": {"on_the_method": {"known_error": "In our tests on ten ionic halides to which it gave 4 to 6 eV, HSE06 was 1.1 to 2.6 eV narrower than the measured band gap."}}, "run_times": {"this_property": ["HSE06 single point with band energies, 2 runs (15 atoms): 32 s (9 k-points, bands at 2 k-points) and 51 s (16 k-points, bands at 5 k-points) on 16 vCPUs (Intel Xeon).", "HSE06+SOC single point with band energies (15 atoms, 9 k-points, bands at 2 k-points): 74 s on 32 vCPUs (Intel Xeon).", "Together these used 62 vCPU-minutes."]}}